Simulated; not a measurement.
{"formula": "Gd2(C2O4)(HPO3)2·4H2O", "space_group": "P-1", "property": "magnetic ordering temperature, exchange couplings and magnons", "method": {"name": "r²SCAN fit to collinear orders' energies, with a classical Monte Carlo", "program": "The DFT code and UppASD 6.0.2", "known_error": "Our tests had too few crystals with such spins to give its error."}, "notes": ["These values belong to the calculated collinear order, which may well not be the real one, and another order would have others.", "The couplings are from the energies of collinear orders, with the relaxed crystal held. 18 runs were made, in cells of up to 60 atoms. The k-meshes have 16 to 36 points.", "The model leaves out anisotropy, which can hold a collinear order against a small gain.", "The Curie–Weiss temperature is much rougher than an ordering temperature, and can have the wrong sign where couplings compete.", "A coupling's neighbours are the number of such pairs that an atom of its first site has, on average.", "With the same couplings, quantum spins S would have mean-field and Curie–Weiss temperatures (S + 1)/S times as large as these classical ones.", "The model leaves out the spins' dipolar energy, which matters where they order at a few kelvin.", "The remaining notes are on the crystal's structure and ground state.", "The gap in r²SCAN is typically 20 to 30% too narrow, by our tests.", "r²SCAN can choose the wrong magnetic order, or give one to a crystal that really has none."], "caution": "Some of these results are doubtful; see the notes after them.", "structure": {"cell": {"a": 6.531, "b": 6.924, "c": 7.572, "alpha": 110.36, "beta": 94.65, "gamma": 90.61}, "sites": [["Gd", "2i", 0.1273, 0.223, 0.4349], ["H", "2i", 0.1699, 0.5172, 0.8251], ["H", "2i", 0.281, 0.3264, 0.86], ["H", "2i", 0.3887, 0.7119, 0.2992], ["H", "2i", 0.5519, 0.1563, 0.9348], ["H", "2i", 0.5378, 0.7628, 0.8717], ["C", "2i", 0.0664, 0.9096, 0.0011], ["P", "2i", 0.3306, 0.7474, 0.4808], ["O", "2i", 0.0605, 0.7582, 0.8492], ["O", "2i", 0.1702, 0.9276, 0.1524], ["O", "2i", 0.1805, 0.5709, 0.4701], ["O", "2i", 0.2011, 0.9412, 0.5379], ["O", "2i", 0.2025, 0.3724, 0.7666], ["O", "2i", 0.4308, 0.2163, 0.9951], ["O", "2i", 0.4745, 0.2329, 0.3899]], "relaxed_in": "r²SCAN", "starting_structure": "a measured one from the Crystallography Open Database"}, "values": {"neel_temperature_K": null, "mean_field_temperature_K": null, "curie_weiss_temperature_K": -0.48, "model_keeps_the_order": false, "magnon_bandwidth_meV": null, "mean_spins_with_what_they_induce_μB": {"Gd": 7.0}, "chief_couplings": [{"pair": "Gd–Gd", "distance_Å": 3.94, "neighbours": 1, "spins": "opposed", "J_meV": -0.15}, {"pair": "Gd–Gd", "distance_Å": 4.03, "neighbours": 1, "spins": "opposed", "J_meV": 0.09}, {"pair": "Gd–Gd", "distance_Å": 5.96, "neighbours": 1, "spins": "opposed", "J_meV": 0.0}, {"pair": "Gd–Gd", "distance_Å": 5.99, "neighbours": 1, "spins": "opposed", "J_meV": -0.03}, {"pair": "Gd–Gd", "distance_Å": 6.3, "neighbours": 1, "spins": "opposed", "J_meV": -0.02}, {"pair": "Gd–Gd", "distance_Å": 6.53, "neighbours": 2, "spins": "parallel", "J_meV": 0.0}, {"pair": "Gd–Gd", "distance_Å": 6.92, "neighbours": 2, "spins": "parallel", "J_meV": -0.01}]}, "ground_state": {"method": "r²SCAN", "program": "dft", "energy_above_hull_meV_per_atom": 110, "magnetic_order": "antiferromagnetic", "kind_of_order_is_decided_in_this_method": false}, "notes_on_the_results": {"notes": ["They are fitted to E = −Σ J e·e over pairs of unit vectors, so a positive J favours parallel spins. There are 7 couplings, out to 6.9 Å, which take in those of longer bonds. The fit misses the energies by 0.00 meV per spin, where those energies span 0.26 meV per spin. One of the orders lies 0.11 meV per spin below the calculated order.", "All of one atom's couplings add up to: Gd +0.10 meV. In such a sum each counts as positive where it favours this order. In the model, parallel spins lie 0.11 meV per spin above this order, with the structure held.", "Cooled in UppASD, the model ends in another collinear order, 0.11 meV per spin below this order. That gain is 68.5% of the cooled state's energy. In that state the Gd–Gd pairs at 4.03 Å that are opposed in this order have a mean cosine of +1.00, and the Gd–Gd pairs at 6.92 Å that are parallel in this order have a mean cosine of −1.00.", "In a classical Monte Carlo (UppASD) the cooled state orders at 0.59 K, against 1.2 K in mean field. Since that state isn't the collinear order that was calculated, neither of its temperatures is given as a value.", "The remaining notes are on the crystal's structure and ground state.", "The magnetic order is undecided, since the lowest states are too close to rank with confidence."]}, "run_times": {"this_property": ["r²SCAN single point, 18 runs (spin-polarised): from 9 s (30 atoms, 36 k-points) to 27 s (60 atoms, 16 k-points) on 16 vCPUs (AMD EPYC), summing to 6.0 min.", "UppASD, classical Heisenberg Monte Carlo temperature scan with the model's ground state (2 spins and 9 couplings per cell, supercells of some thousands of spins): 24 s on 16 vCPUs (AMD EPYC).", "Together these used 1.7 vCPU-hours."]}}